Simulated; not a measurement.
{"formula": "Na4Tb3PuS8", "space_group": "R-3m", "property": "refractive index and optical absorption", "method": {"name": "r²SCAN by independent particles, moved to HSE06's gap, without excitons, local fields, phonons or spin–orbit coupling", "program": "Our DFT code (and our DFT code for the ground state's spin–orbit coupling)", "known_error": "We have no test on magnets or with 4f electrons held in the core, and in our tests on 54 other crystals with direct gaps over 1.2 eV, it missed the refractive index measured below the gap by 3% on average."}, "notes": ["Spin–orbit coupling, which is left out, splits a partly filled f shell, and may change the gap and this spectrum markedly.", "The onsets share the error of HSE06's gap. We have no test on such magnets, and in our tests on four magnetic dioxides of actinides HSE06 missed the measured gap by 0.3 eV on average.", "The remaining notes are on the crystal's structure and ground state.", "Tb is calculated as trivalent, with its 4f electrons held in the core, so their moment and levels are left out. Its PAW file is pslibrary's, regenerated with an added f projector that was set by agreement with VASP.", "A partly filled 5f shell has several states in r²SCAN, and a calculation can end in one that is up to 0.1 eV per atom above the lowest, with another gap and another ranking of the magnetic orders.", "r²SCAN puts the filled 5f levels of plutonium too high and the empty ones too low, so the real gap may be much wider than r²SCAN's.", "With spin–orbit coupling a gap in r²SCAN is usually too narrow, so it needn't be nearer the real one than the gap without.", "r²SCAN can choose the wrong magnetic order, or give one to a crystal that really has none."], "caution": "Some of these results are doubtful; see the notes after them.", "values": {"refractive_index_at_long_wavelengths": 2.14, "electronic_permittivity": 4.56, "refractive_index_at_589_nm": 2.21, "refractive_index_at_589_nm_by_polarisation": {"across c": 2.27, "along c": 2.1}, "birefringence_at_long_wavelengths": 0.14, "birefringence_at_589_nm": 0.176, "abbe_number": null, "onset_of_direct_absorption_at_1_per_μm_eV": 2.95, "onset_above_band_gap_eV": 0.29, "onset_of_direct_absorption_at_10_per_μm_eV": 4.36, "direct_absorption_at_589_nm_per_μm": 0, "efficiency_of_an_ideal_solar_cell_0.5_μm_thick_by_direct_absorption_percent": 4.1}, "structure": {"cell": {"a": 8.031, "c": 19.836}, "sites": [["Na", "3a", 0, 0, 0], ["Na", "9e", 0.5, 0, 0], ["Tb", "9d", 0.5, 0, 0.5], ["Pu", "3b", 0, 0, 0.5], ["S", "6c", 0, 0, 0.2431], ["S", "18h", 0.1646, 0.8354, 0.0901]], "relaxed_in": "r²SCAN", "starting_structure": "a calculated one from the Alexandria database"}, "ground_state": {"method": "r²SCAN", "program": "Our DFT code, and our DFT code for spin–orbit coupling", "energy_above_hull_meV_per_atom": 1, "magnetic_order_without_4f_moments": "antiferromagnetic", "kind_of_order_is_decided_in_this_method": false}, "notes_on_the_results": {"notes": ["Every transition is moved up by 1.67 eV, which makes the least direct gap 2.66 eV, as in HSE06. That is also its band gap. The calculated cell, of 32 atoms, is nearly 8 copies of a smaller one, whose bands it folds together, so the least direct gap here may be an indirect gap of that smaller cell.", "The transition across r²SCAN's least direct gap is forbidden or nearly so: its Kane energy 2|p|²/m is under 0.01 eV. The first transition at that point whose mean Kane energy is 1 eV or more lies 2.88 eV higher.", "Some polarisation reaches 1 per μm at 2.94 eV, and at 3.28 eV all of them do, a spread of 0.34 eV. By axis, it is first reached at 2.95 eV across c and 3.26 eV along c. In between, the strongest absorption falls back to 0.62 per μm, at 3.08 eV.", "Up to 10 eV, the mean ε₂, smoothed by 0.1 eV, has peaks of 6.0 at 5.9 eV and 8.2 at 8.6 eV.", "The mean index rises by 0.0687 from 656 to 486 nm, for an Abbe number of 17.7, which doesn't count, since the crystal absorbs at or near those wavelengths.", "The mean indices, the absorption, its onsets and the efficiency are from n and k averaged over the three principal polarisations, whose permittivities are the eigenvalues of the complex tensor. The electronic permittivity is the mean of those eigenvalues in the static limit, and so needn't be the mean index squared.", "Sunlight (AM1.5G) offers 4.4 mA/cm² above the band gap of 2.66 eV, of which a film 500 nm thick on a mirror, with no reflection at its front, absorbs 1.9. With only the radiative loss of a perfect absorber with that gap, a film's efficiency would be 4.1%. That is as uncertain as the absorption near the edge.", "The shift exceeds the gap that it corrects, so the strength of the absorption near the edge is uncertain. Where that absorption is strong, the index is uncertain too, even at long wavelengths. In a magnet one shift for all transitions is crude, and those within an ion's own shell, which colour many such crystals, are missing. Its magnetic order, with its orbitals, has less symmetry than the given structure, and so adds to any difference between polarisations. Domains, or warmth, would average that part out. With Pu, spin–orbit coupling could lower the edge by anything from almost nothing to about 1.2 eV, and no value from this spectrum is corrected for that. If p, d or f levels of Pu form a band edge, spin–orbit coupling mixes them, which can brighten a weak or forbidden transition, though not one that parity forbids, and can shrink the spread between polarisations. The 4f electrons of Tb are held in the core, so every transition from or to them is missing, and the real crystal can absorb light below these onsets. r²SCAN misplaces the f levels of Pu, so the transitions from or to them are unreliable.", "The order of its spins splits polarisations that the given structure makes alike, so the spread of the onsets is unsure, and the birefringence may owe something to that order.", "The remaining notes are on the crystal's structure and ground state.", "The ground state's moments on plutonium are the spins alone, without the orbital moments that spin–orbit coupling brings. The real moments on plutonium, and their order, may be quite different, or they may vanish.", "The magnetic order is undecided, since the lowest states are too close to rank with confidence.", "The earlier builds can't add it with PAW files that hold 4f electrons in the core. The runs started from the ground state's moments, but not from its filling of the f orbitals, and may have ended in another. The two runs' gaps are 0.91 eV with the coupling and 1.12 eV without it, and the gap that is given adds that change to the ground state's own. The run with the coupling was started afresh, and also from the state without it. They ended up to 0.3 meV per atom apart, and the lowest is given, though there may be lower states. That one has probably filled other f orbitals than the run without the coupling, so its changes include that. The spins' common axis was held where it started, and another may be lower in energy."]}, "run_times": {"this_property": ["Our DFT code, HSE06 single point with band energies, 2 runs (32 atoms, 15 k-points, bands at 5 k-points, spin-polarised): 11 to 12 min each on 32 vCPUs (AMD EPYC).", "Our DFT code, PBEsol+U single point, 2 runs (32 atoms, 4 k-points, spin-polarised): 10 to 20 s each on 4 vCPUs (AMD EPYC).", "Our DFT code, PBEsol+U search for the lowest filling of the orbitals (32 atoms, 4 k-points, spin-polarised, light settings): 73 s on 4 vCPUs (AMD EPYC).", "Our DFT code, r²SCAN single point with independent-particle optics, 2 runs (32 atoms, 64 k-points, spin-polarised): 2.0 min (1 k-point for the optics, 101 empty bands) and 70 min (191 empty bands, k·p interpolation between the k-points) on 16 vCPUs (Intel Xeon).", "Together these used 32 vCPU-hours."]}}